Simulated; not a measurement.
{"formula": "CoGa2Se4", "space_group": "P-3m1", "property": "magnetocrystalline anisotropy and orbital moments", "method": {"name": "r²SCAN with spin–orbit coupling, in the projected form, by second variation, summed by tetrahedra", "program": "dft", "known_error": "On 20 ferromagnetic metals in our tests, given their measured structures and orders, it had the measured easy direction for 16 and the anisotropy constant within a factor of two for 10, but another order can reverse its sign. r²SCAN has no unique form for spins that can tilt. On 60 random magnets with small cells, in the DFT code but with smearing, older PAW data and coarser k-meshes, the spin–orbit part in its multicollinear form, which we trust less, differed from the projected form's by a median of 21%, and had the other sign for 6. In the projected form, second variation came within 10% of self-consistent runs for 56 of the 58 of those that had both."}, "notes": ["These values belong to the calculated collinear order, which may well not be the real one, and another order would have others.", "The anisotropy is for 0 K, and includes the dipolar energy. We haven't tested the orbital moments against measurements.", "An element's sites are numbered as they come in the structure.", "The remaining notes are on the crystal's structure and ground state.", "Without a U, r²SCAN+rVV10 can turn an insulating sulfide or selenide with moments into a metal, as r²SCAN did GaV₄S₈ in our tests, though most such metals had no gap in HSE06 either.", "r²SCAN+rVV10 can give a metal moments that are too large, or that the real one lacks, and can choose the wrong order."], "caution": "The crystal's structure or ground state is in some doubt; see the notes after the results.", "values": {"anisotropy_constant_MJ_per_m3": 0.15, "anisotropy_energy_meV_per_magnetic_atom": 0.14, "easy_axis": "c", "direction_is_clear_of_the_k_point_error": true, "spin_magnetisation_T": 0.08, "orbital_moments_μB": {"spins along c": {"Co": 0.043, "Se1": 0.009}, "spins along a": {"Co": 0.047, "Se1": 0.003}}}, "structure": {"cell": {"a": 3.76, "c": 12.634}, "sites": [["Co", "1a", 0, 0, 0], ["Ga", "2d", "1/3", "2/3", 0.2801], ["Se", "2d", "1/3", "2/3", 0.0931], ["Se", "2d", "1/3", "2/3", 0.6299]], "relaxed_in": "r²SCAN+rVV10", "starting_structure": "a calculated one, made by putting other elements into a structure from the Materials Project or the Crystallography Open Database and relaxing it with the learned potential PET-OMat"}, "ground_state": {"method": "r²SCAN+rVV10", "program": "dft", "energy_above_hull_meV_per_atom": 31, "magnetic_order": "ferromagnetic", "kind_of_order_is_decided_in_this_method": false}, "notes_on_the_results": {"notes": ["Spin–orbit coupling is added to the collinear state by second variation. In r²SCAN the spin moments within atomic spheres are Co 1.14, Se1 −0.07 μB.", "The easy axis is c. Spins at right angles to it, along a, cost 0.143 meV per magnetic atom more, so K = 0.148 MJ/m³, to within about 0.006 from the k-points and how they are summed.", "In meV per magnetic atom, the energy along a less that along c is made of +0.150 from spin–orbit coupling in second variation with smearing, −0.001 from removing the smearing and −0.006 from the dipolar fields between the atoms (without a sample's shape). Half the change in each element's spin–orbit energy is Co +0.044, Ga +0.008, Se +0.096. That splits what two elements cause together equally between them, and would add up to the first part if second order were exact.", "Orbital moments are means over a site's atoms, projected on orthogonalised (Löwdin) atomic orbitals, in second variation, and positive where parallel to the atom's spin.", "The anisotropy field 2|K|/M would be 5.0 T and the hardness 5.73, but no field, magnetic hardness or energy product is given as a value where μ₀M is under 0.2 T.", "The dipolar part is summed over the spin density of the run without spin–orbit coupling. It leaves out each atom's field on itself, taking an atom to be all the points that lie nearest to it.", "In its projected form, r²SCAN sees the spin density only along the direction that is being tested, so a tilt of the spins away from that direction has no exchange field.", "The finest k-mesh has 2,400 points. The directions' energies are summed on it by tetrahedra, which have no smearing but converge more slowly with the k-mesh. The density, the spin and orbital moments and the elements' shares have a Gaussian smearing of 0.1 eV. The PAW data and the cutoff, of 561 eV, are the defaults of the DFT code.", "The remaining notes are on the crystal's structure and ground state.", "The crystal lies 31 meV per atom above another structure of this formula, one built by analogy with a form of MnGa₂Se₄, in space group I-4.", "The magnetic order is undecided, since the lowest states are too close to rank with confidence.", "The Co ions lie on a symmetry axis and, by a rough count from the net moment, may have their d level partly filled, and no run started from a Jahn–Teller distortion that alternates from ion to ion. So r²SCAN+rVV10 could have missed a gap that needs such a distortion, or an order of the orbitals or charges."]}, "run_times": {"this_property": ["r²SCAN single point (7 atoms, 300 k-points, spin-polarised): 20 s on 4 vCPUs (Intel Xeon).", "NumPy and SciPy, dipolar sum over the spin density: 5 s on 4 vCPUs (Intel Xeon).", "r²SCAN single point with force-theorem magnetic anisotropy, continued from the converged state (7 atoms, 300 k-points, 2,400-point k-mesh for the non-self-consistent bands, spin-polarised): 2.1 min on 4 vCPUs (Intel Xeon).", "Together these used 10 vCPU-minutes."]}}